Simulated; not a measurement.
{"formula": "PbAsO2Cl", "space_group": "P2_12_12_1", "property": "refractive index and optical absorption", "method": {"name": "r²SCAN with spin–orbit coupling, by independent particles, with the shift that would give HSE06's gap without the coupling, and without excitons, local fields or phonons", "program": "dft", "known_error": "In our tests it missed 15 measured gaps of compounds of Tl, Pb or Bi by 0.4 eV on average, mostly too low, and eight refractive indices were 4% too high."}, "notes": ["Each transition is smeared by 0.1 eV, which limits how well an onset is placed.", "In our tests on five halides of Tl or Pb, HSE06's gap with the coupling was 0.4 to 1.0 eV narrower than the measured one.", "The remaining notes are on the crystal's structure and ground state.", "The gap in r²SCAN is typically 20 to 30% too narrow, by our tests.", "With spin–orbit coupling a gap in r²SCAN is usually too narrow, so it needn't be nearer the real one than the gap without."], "caution": "The crystal's structure or ground state is in some doubt; see the notes after the results.", "structure": {"cell": {"a": 7.007, "b": 9.985, "c": 11.449}, "sites": [["Pb", "4a", 0.0751, 0.0021, 0.4914], ["Pb", "4a", 0.1611, 0.3364, 0.7147], ["As", "4a", 0.0813, 0.6191, 0.4659], ["As", "4a", 0.1982, 0.3074, 0.1995], ["O", "4a", 0.0337, 0.7458, 0.3533], ["O", "4a", 0.1605, 0.4738, 0.1581], ["O", "4a", 0.1657, 0.745, 0.5709], ["O", "4a", 0.2016, 0.4268, 0.9051], ["Cl", "4a", 0.0663, 0.7652, 0.0314], ["Cl", "4a", 0.1551, 0.0203, 0.7587]], "relaxed_in": "r²SCAN", "starting_structure": "a measured one from the Crystallography Open Database"}, "values": {"refractive_index_at_long_wavelengths": 2.1, "electronic_permittivity": 4.42, "refractive_index_at_589_nm": 2.18, "refractive_index_at_589_nm_by_polarisation": {"along a": 2.17, "along b": 2.2, "along c": 2.17}, "birefringence_at_long_wavelengths": 0.037, "birefringence_at_589_nm": 0.04, "abbe_number": 19, "onset_of_direct_absorption_at_1_per_μm_eV": 4.0, "onset_above_band_gap_eV": 0.08, "onset_of_direct_absorption_at_10_per_μm_eV": 4.26, "direct_absorption_at_589_nm_per_μm": 0, "efficiency_of_an_ideal_solar_cell_0.5_μm_thick_by_direct_absorption_percent": 0.0}, "ground_state": {"method": "r²SCAN", "program": "dft", "energy_above_hull_meV_per_atom": 0, "magnetic_order": "none"}, "notes_on_the_results": {"notes": ["Every transition is moved up by 0.64 eV, which without the coupling would make the least direct gap 4.48 eV, as in HSE06. The coupling narrows r²SCAN's least direct gap by 0.52 eV, to 3.32 eV, which the shift makes 3.96 eV. It narrows r²SCAN's band gap by 0.55 eV, and the same change turns the 4.48 eV in HSE06 into 3.93 eV.", "The polarisations' onsets lie close together: their spread, from where one reaches 1 per μm to where all do, is 0.02 eV.", "Up to 11 eV, the mean ε₂, smoothed by 0.1 eV, has a peak of 6.2 at 6.2 eV.", "Without the coupling, by the same functional and shift, absorption would reach 1 per μm at 4.56 eV, which is 0.08 eV above its band gap of 4.48 eV; the index at 589 nm would be 2.14; the Abbe number would be 22.7; a film's efficiency would be 0.0%.", "The remaining notes are on the crystal's structure and ground state.", "The ground state's band edges weren't searched for again with spin–orbit coupling, so its gap with that may be too wide."]}, "run_times": {"this_property": ["r²SCAN single point (40 atoms, 12 k-points): 22 s on 4 vCPUs (AMD EPYC 9R45).", "HSE06 single point with band energies (40 atoms, 8 k-points, bands at 4 k-points): 35 s on 32 vCPUs (AMD EPYC).", "r²SCAN+SOC single point with band energies (40 atoms, 12 k-points, with a search for the band edges over many further k-points): 98 s on 16 vCPUs (AMD EPYC).", "r²SCAN+SOC single point with independent-particle optics (40 atoms, 54 k-points, 432-point k-mesh for the optics, 690 bands): 38 min on 16 vCPUs (AMD EPYC).", "r²SCAN single point with independent-particle optics (40 atoms, 54 k-points, 432-point k-mesh for the optics, 345 bands): 5.3 min on 16 vCPUs (AMD EPYC).", "r²SCAN single point with independent-particle optics (40 atoms, 24 k-points, 12-point k-mesh for the optics, 345 bands, k·p interpolation between the k-points): 4.8 min on 4 vCPUs (AMD EPYC).", "Together these used 13 vCPU-hours."]}}